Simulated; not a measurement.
{"formula": "RbKOsCl6", "space_group": "P312", "property": "refractive index and optical absorption", "method": {"name": "r²SCAN+rVV10 by independent particles, moved to HSE06's gap, without excitons, local fields, phonons or spin–orbit coupling", "program": "dft", "known_error": "We have no test on magnets, and in our tests on 54 other crystals with direct gaps over 1.2 eV, it missed the refractive index measured below the gap by 3% on average."}, "notes": ["Spin–orbit coupling, which is left out, may change the gap and this spectrum.", "The onsets share the error of HSE06's gap. In our one test on a magnet of a 4d or 5d metal HSE06's gap was about 2 eV wider than the measured one, and in 44 magnetic insulators of 3d metals it missed by 0.7 eV on average.", "The remaining notes are on the crystal's structure and ground state.", "Without a U, the gap in r²SCAN+rVV10 of a compound with moments on an open d shell can be several times too narrow.", "The magnetic orders were compared without spin–orbit coupling, which is strong on Os, and can change which is lowest.", "r²SCAN+rVV10 can choose the wrong magnetic order, or give one to a crystal that really has none."], "caution": "Some of these results are doubtful; see the notes after them.", "values": {"refractive_index_at_long_wavelengths": 1.76, "electronic_permittivity": 3.1, "refractive_index_at_589_nm": 1.82, "refractive_index_at_589_nm_by_polarisation": {"across c": 1.81, "along c": 1.84}, "birefringence_at_long_wavelengths": 0.026, "birefringence_at_589_nm": 0.041, "abbe_number": null, "onset_of_direct_absorption_at_1_per_μm_eV": 1.69, "onset_above_band_gap_eV": 0.02, "onset_of_direct_absorption_at_10_per_μm_eV": 2.84, "direct_absorption_at_589_nm_per_μm": 0, "efficiency_of_an_ideal_solar_cell_0.5_μm_thick_by_direct_absorption_percent": 9.4}, "structure": {"cell": {"a": 7.312, "c": 6.215}, "sites": [["Rb", "1a", 0, 0, 0], ["K", "1d", "1/3", "2/3", 0.5], ["Os", "1f", "2/3", "1/3", 0.5], ["Cl", "6l", 0.407, 0.0726, 0.7197]], "relaxed_in": "r²SCAN+rVV10", "starting_structure": "a calculated one from the Alexandria database"}, "ground_state": {"method": "r²SCAN+rVV10", "program": "dft", "energy_above_hull_meV_per_atom": 114, "magnetic_order": "antiferromagnetic"}, "notes_on_the_results": {"notes": ["Every transition is moved up by 1.18 eV, which makes the least direct gap 1.69 eV, as in HSE06. The band gap in HSE06 is 1.67 eV, and without phonons nothing is absorbed between the two.", "The transition across r²SCAN+rVV10's least direct gap is forbidden or nearly so: its Kane energy 2|p|²/m is under 0.01 eV. No transition at that point up to 3.0 eV higher has a mean Kane energy of 1 eV.", "Some polarisation reaches 1 per μm at 1.69 eV, and each has done so by 1.76 eV. But they don't all reach it at once until 2.82 eV.", "Up to 9 eV, the mean ε₂, smoothed by 0.1 eV, has peaks of 0.74 at 2.9 eV, 3.9 at 4.2 eV, 3.1 at 6.3 eV and 5.6 at 7.7 eV.", "The mean index rises by 0.1189 from 656 to 486 nm, for an Abbe number of 6.9, which doesn't count, since the crystal absorbs at or near those wavelengths.", "Sunlight (AM1.5G) offers 23.4 mA/cm² above the band gap of 1.67 eV, of which a film 500 nm thick on a mirror, with no reflection at its front, absorbs 7.6. With only the radiative loss of a perfect absorber with that gap, a film's efficiency would be 9.4%. That is as uncertain as the absorption near the edge.", "The shift exceeds the gap that it corrects, so the strength of the absorption near the edge is uncertain. Where that absorption is strong, the index is uncertain too, even at long wavelengths. In a magnet one shift for all transitions is crude, and those within an ion's own shell, which colour many such crystals, are missing. Its magnetic order, with its orbitals, has less symmetry than the given structure, and so adds to any difference between polarisations. Domains, or warmth, would average that part out. If p, d or f levels of Os form a band edge, spin–orbit coupling mixes them, which can brighten a weak or forbidden transition, though not one that parity forbids, and can shrink the spread between polarisations.", "The order of its spins splits polarisations that the given structure makes alike, so the spread of the onsets is unsure, and the birefringence may owe something to that order.", "The remaining notes are on the crystal's structure and ground state.", "In its magnetic order, a distortion strains the crystal by up to 1.4% and shifts atoms by up to 0.10 Å, which is averaged out in the structure that is given.", "By the formula's charges, its Os has four 5d electrons, and in an octahedron spin–orbit coupling usually leaves such an ion with no moment (J = 0). So the real crystal may well have no moments on Os, and no order of them. In our tests K₂OsBr₆ and Ba₂YIrO₆ kept their moments even with the coupling, though both are really non-magnetic (Warzanowski et al., doi:10.1103/PhysRevB.108.125120, 2023; and Hammerath et al., arXiv:1707.06027, 2017)."]}, "run_times": {"this_property": ["HSE06 single point with band energies (18 atoms, 18 k-points, bands at 5 k-points, spin-polarised): 81 s on 32 vCPUs (Intel Xeon).", "r²SCAN+rVV10 single point with independent-particle optics (18 atoms, 75 k-points, 186 bands, k·p interpolation between the k-points, spin-polarised): 2.4 min on 16 vCPUs (Intel Xeon).", "r²SCAN+rVV10 single point with independent-particle optics (18 atoms, 75 k-points, 1 k-point for the optics, 40 empty bands, spin-polarised): 1.7 min on 16 vCPUs (Intel Xeon).", "Together these used 1.8 vCPU-hours."]}}